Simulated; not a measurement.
{"formula": "CaMg2Pd9", "space_group": "P4/mmm", "property": "relaxed structure and formation energy", "method": {"name": "r²SCAN", "program": "dft", "known_error": "On alloys and other crystals with few anions or none in our tests, it missed measured formation enthalpies by 0.05 eV per atom and volumes by 1.5% on average. Its competing phases and elements may have used any of our builds. Put on one zero, their energies agreed within 0.13 meV per atom in nine of ten, but about one magnetic run in fifty ended in another state."}, "notes": ["A learned potential took the relaxation's first steps, and DFT finished it. No distortion of lower symmetry was looked for, except any that an order of spins or orbitals brings, so the crystal may be unstable against one.", "The hull is built from a list of measured and predicted phases of these elements, in the same method. Most of those were relaxed by a learned potential and then loosely by DFT, which in a few left the potential's cell as it was.", "In our tests the cohesive energies of 22 transition metals missed by 0.4 eV per atom on average, and a compound carries its elements' errors in proportion.", "The states at the Fermi level are averaged over about 0.1 eV.", "A label such as Pd1 counts that element's sites, in the structure's order.", "The formation energy is relative to fcc Ca, hcp Mg and fcc Pd (ferromagnetic in r²SCAN, unlike the real metal; the moments lower that metal by about 10 meV per Pd atom)."], "structure": {"cell": {"a": 3.993, "c": 11.907}, "sites": [["Ca", "1a", 0, 0, 0], ["Mg", "2g", 0, 0, 0.3389], ["Pd", "1c", 0.5, 0.5, 0], ["Pd", "2e", 0, 0.5, 0.5], ["Pd", "2h", 0.5, 0.5, 0.3388], ["Pd", "4i", 0, 0.5, 0.1787]], "relaxed_in": "r²SCAN", "before_relaxation": {"source": "a calculated one from the Alexandria database", "space_group": "P4/mmm", "cell": {"a": 4.032, "c": 12.017}, "sites": [["Ca", "1a", 0, 0, 0], ["Mg", "2g", 0, 0, 0.3389], ["Pd", "1c", 0.5, 0.5, 0], ["Pd", "2e", 0, 0.5, 0.5], ["Pd", "2h", 0.5, 0.5, 0.3388], ["Pd", "4i", 0, 0.5, 0.1788]]}}, "values": {"formation_energy_eV_per_atom": -0.477, "energy_above_hull_meV_per_atom": 27, "cohesive_energy_eV_per_atom": 4.01, "band_gap_eV": 0.0, "states_at_fermi_level_per_eV_per_atom": 0.86, "unenhanced_sommerfeld_coefficient_mJ_per_K2_per_mol_of_atoms": 2.04, "density_g_per_cm3": 9.15, "volume_Å3_per_atom": 15.82, "magnetic_order": "none", "dimensions_of_bonding": 3, "is_polar": false, "nearest_neighbours_Å": {"Mg–Pd": 2.76, "Pd–Pd": 2.76, "Ca–Pd": 2.82}, "neighbours": {"Ca": "12 Pd (4 at 2.82 and 8 at 2.92 Å) [cuboctahedron]", "Mg": "12 Pd (4 at 2.76, 4 at 2.77 and 4 at 2.82 Å) [cuboctahedron]", "Pd1": "4 Ca at 2.82 Å and 8 Pd at 2.92 Å [cuboctahedron]", "Pd2": "4 Mg at 2.77 Å and 8 Pd (4 at 2.77 and 4 at 2.82 Å) [cuboctahedron]", "Pd3": "8 Pd (4 at 2.76 and 4 at 2.77 Å) and 4 Mg at 2.82 Å [cuboctahedron]", "Pd4": "8 Pd (2 at 2.76, 4 at 2.82 and 2 at 2.92 Å), 2 Mg at 2.76 Å and 2 Ca at 2.92 Å [cuboctahedron]"}, "shortest_distances_of_other_pairs_Å": {"Mg–Mg": 3.84, "Ca–Ca": 3.99}, "lowest_mixture_of_other_formulas": [{"formula": "MgPd3", "space_group": "I4/mmm", "share_of_atoms": 0.667, "formation_energy_eV_per_atom": -0.471, "structure_is_from": "the Materials Project"}, {"formula": "CaPd3", "space_group": "R-3m", "share_of_atoms": 0.333, "formation_energy_eV_per_atom": -0.571, "structure_is_by_analogy": true}], "energy_above_that_mixture_meV_per_atom": 27}, "notes_on_the_results": {"notes": ["Learned potentials relaxed some other structures of this formula and put them higher, and DFT didn't calculate them. The nearest is in space group R-3m, and is estimated to lie about 70 meV per atom higher.", "The relaxed crystal is itself among the listed phases, one from Alexandria.", "No lower state came from starting with parallel or opposed spins."]}, "run_times": {"relaxation_and_ground_state": ["The learned potential PET-MAD, first guess at the structure, which DFT may not use (12 atoms): 19 s on 4 vCPUs (AMD EPYC).", "r²SCAN single point, 16 runs (12 atoms): from 14 s to 49 s (both of those: 243 k-points, spin-polarised, light settings) on 4 vCPUs, summing to 8.3 min.", "r²SCAN single point, 4 runs (12 atoms, 243 k-points, spin-polarised, light settings): 10 to 32 s each on 16 vCPUs, summing to 72 s.", "r²SCAN relaxation (12 atoms, 196 k-points, 5 steps): 8 s on 16 vCPUs (AMD EPYC).", "r²SCAN single point with band energies (12 atoms, 256 k-points, bands at 126 k-points): 9 s on 16 vCPUs (AMD EPYC).", "Together these used 58 vCPU-minutes."]}}